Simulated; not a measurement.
{"formula": "LaO2", "space_group": "P-1", "property": "relaxed structure and formation energy", "method": {"name": "r²SCAN", "program": "dft", "known_error": "On oxides and halides in our tests, it missed measured formation enthalpies by 0.07 eV per atom and volumes by 1% on average. Its competing phases and elements may have used any of our builds. Put on one zero, their energies agreed within 0.13 meV per atom in nine of ten, but about one magnetic run in fifty ended in another state."}, "notes": ["The hull is built from a list of measured and predicted phases of these elements, in the same method. Most of those were relaxed by a learned potential and then loosely by DFT, which in a few left the potential's cell as it was.", "A label such as La1 counts that element's sites, in the structure's order.", "The formation energy is relative to double hcp La and O₂ molecules.", "Where the moments lie on non-metals, the gap in r²SCAN can be far narrower than a hybrid functional's.", "r²SCAN can choose the wrong magnetic order, or give one to a crystal that really has none."], "caution": "Some of these results are doubtful; see the notes after them.", "values": {"formation_energy_eV_per_atom": -3.071, "energy_above_hull_meV_per_atom": 70, "cohesive_energy_eV_per_atom": 6.28, "band_gap_eV": 0.85, "gap_is_direct": false, "least_direct_gap_eV": 0.99, "density_g_per_cm3": 5.77, "volume_Å3_per_atom": 16.4, "magnetic_order": "ferromagnetic", "kind_of_order_is_decided_in_this_method": false, "net_moment_μB_per_formula_unit": 0.33, "dimensions_of_bonding": 3, "is_polar": false, "nearest_neighbours_Å": {"O–O": 1.33, "La–O": 2.36}, "neighbours": {"La1": "8 O (6 at 2.44 to 2.55 and 2 at 3.21 Å)", "La2": "8 O (7 at 2.36 to 2.69 and 1 at 3.07 Å)", "O1": "1 O at 1.33 Å and 4 La (2 at 2.64 to 2.69 and 2 at 3.07 to 3.21 Å)", "O2": "4 La (2 at 2.36, 1 at 2.45 and 1 at 2.50 Å)", "O3": "4 La (1 at 2.40, 2 at 2.44 and 1 at 2.55 Å)"}, "shortest_distances_of_other_pairs_Å": {"La–La": 3.76}, "lowest_mixture_of_other_formulas": [{"formula": "La2O3", "space_group": "P-3m1", "share_of_atoms": 0.833, "formation_energy_eV_per_atom": -3.683, "structure_is_from": "the Materials Project"}, {"formula": "O2", "space_group": "C2/m", "share_of_atoms": 0.167, "formation_energy_eV_per_atom": -0.028, "structure_is_from": "the Materials Project"}], "energy_above_that_mixture_meV_per_atom": 2}, "structure": {"cell": {"a": 3.952, "b": 6.009, "c": 7.028, "alpha": 67.08, "beta": 74.56, "gamma": 88.49}, "sites": [["La", "1a", 0, 0, 0], ["La", "2i", 0.3592, 0.4173, 0.2987], ["O", "2i", 0.1306, 0.96, 0.5447], ["O", "2i", 0.159, 0.3787, 0.6793], ["O", "2i", 0.4868, 0.2302, 0.0439]], "relaxed_in": "r²SCAN", "before_relaxation": {"source": "a calculated one from the Alexandria database", "space_group": "P-1", "cell": {"a": 3.972, "b": 6.023, "c": 7.046, "alpha": 67.13, "beta": 74.73, "gamma": 88.75}, "sites": [["La", "1a", 0, 0, 0], ["La", "2i", 0.3573, 0.4187, 0.2974], ["O", "2i", 0.1274, 0.9617, 0.5502], ["O", "2i", 0.1595, 0.3803, 0.6803], ["O", "2i", 0.4914, 0.2306, 0.0433]]}}, "notes_on_the_results": {"notes": ["DFT reaches this structure both by itself and after a learned potential has taken the relaxation's first steps. No distortion of lower symmetry was looked for, except any that an order of spins or orbitals brings, so the crystal may be unstable against one.", "Through its 8 O, each La shares edges with 12 La.", "The crystal lies 70 meV per atom above another structure of this formula, one built by analogy with a form of NdO₂, in space group C2/m. That structure has a formation energy of −3.141 eV per atom and 15.5 Å³ per atom, and is listed with 6 atoms in its primitive cell. On its own mesh of k-points, that structure's gap is 4.0 eV in r²SCAN.", "The magnetic order is undecided, since the lowest states are too close to rank with confidence.", "The gap depends on the order: in r²SCAN and on the same k-points, another state, with opposed spins and no net moment, has a gap that is 0.08 eV wider.", "The band gap is indirect, from the zone-boundary point k = (0.5, 0, 0.5) to a point near k = (0.35, −0.43, 0.02). Both edges of the gap belong to the minority spin. The least direct gap within one spin lies at a point near k = (0.41, −0.18, 0.28). Here k is in the reciprocal axes of the conventional cell."]}, "run_times": {"relaxation_and_ground_state": ["The learned potential PET-MAD, first guess at the structure, which DFT may not use (9 atoms): 14 s on 4 vCPUs (AMD EPYC).", "r²SCAN single point, 3 runs (9 atoms): from 15 s (128 k-points, light settings) to 19 s (80 k-points, spin-polarised) on 4 vCPUs (AMD EPYC), summing to 50 s.", "r²SCAN single point, 14 runs (spin-polarised): from 7 s (9 atoms, 128 k-points, light settings) to 25 s (18 atoms, 162 k-points) on 16 vCPUs (AMD EPYC), summing to 2.9 min.", "r²SCAN relaxation, 2 runs (9 atoms, spin-polarised): 10 s (60 k-points, 5 steps) and 31 s (300 k-points, 8 steps) on 16 vCPUs (AMD EPYC).", "r²SCAN single point with band energies, 3 runs (9 atoms, 324 k-points, spin-polarised): from 15 s (bands at 15 k-points) to 37 s (bands at 471 k-points) on 16 vCPUs (AMD EPYC), summing to 70 s.", "Together these used 81 vCPU-minutes."]}}